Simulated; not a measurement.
{"formula": "Y3FeIn3Ge2", "space_group": "P-62m", "property": "magnetocrystalline anisotropy and orbital moments", "method": {"name": "r²SCAN with spin–orbit coupling, in the projected form, by second variation, summed by tetrahedra", "program": "dft", "known_error": "On 20 ferromagnetic metals in our tests, given their measured structures and orders, it had the measured easy direction for 16 and the anisotropy constant within a factor of two for 10, but another order can reverse its sign. r²SCAN has no unique form for spins that can tilt. On 60 random magnets with small cells, in the DFT code but with smearing, older PAW data and coarser k-meshes, the spin–orbit part in its multicollinear form, which we trust less, differed from the projected form's by a median of 21%, and had the other sign for 6. In the projected form, second variation came within 10% of self-consistent runs for 56 of the 58 of those that had both."}, "notes": ["The anisotropy is for 0 K, and includes the dipolar energy. We haven't tested the orbital moments against measurements.", "The remaining notes are on the crystal's structure and ground state.", "r²SCAN puts the magnetic metals Cr, Fe and Co too low in energy beside many of their compounds, so one that has been made can seem unstable, most of all where that element is among its competing phases.", "r²SCAN can give a metal moments that are too large, or that the real one lacks, and can choose the wrong order."], "values": {"anisotropy_constant_MJ_per_m3": 0.034, "anisotropy_energy_meV_per_magnetic_atom": 0.042, "easy_axis": "c", "direction_is_clear_of_the_k_point_error": true, "orbital_moments_μB": {"spins along c": {"Y": -0.006, "Fe": 0.065}, "spins along a": {"Y": -0.001, "Fe": 0.075}}}, "structure": {"cell": {"a": 7.337, "c": 4.237}, "sites": [["Y", "3f", 0.406, 0, 0], ["Fe", "1a", 0, 0, 0], ["In", "3g", 0.7604, 0, 0.5], ["Ge", "2d", "1/3", "2/3", 0.5]], "relaxed_in": "r²SCAN", "starting_structure": "a calculated one from the Alexandria database"}, "ground_state": {"method": "r²SCAN", "program": "dft", "energy_above_hull_meV_per_atom": 70, "magnetic_order": "antiferromagnetic"}, "notes_on_the_results": {"notes": ["In the calculated order, spins are opposed in all of the Fe–Fe pairs at 4.24 Å. The real crystal's pattern can be another.", "Spin–orbit coupling is added to the collinear state by second variation. In r²SCAN the spin moments within atomic spheres are Y ±0.06, Fe ±2.42 μB.", "The easy axis is c. Spins at right angles to it, along a, cost 0.042 meV per magnetic atom more, so K = 0.0338 MJ/m³, to within about 0.0149 from the k-points and how they are summed.", "In meV per magnetic atom, the energy along a less that along c is made of +0.047 from spin–orbit coupling in second variation with smearing, +0.002 from removing the smearing and −0.007 from the dipolar fields between the atoms (without a sample's shape). Half the change in each element's spin–orbit energy is Y −0.009, Fe +0.118, In −0.065, Ge −0.001. That splits what two elements cause together equally between them, and would add up to the first part if second order were exact.", "Orbital moments are means over a site's atoms, projected on orthogonalised (Löwdin) atomic orbitals, in second variation, and positive where parallel to the atom's spin.", "The dipolar part is summed over the spin density of the run without spin–orbit coupling. It leaves out each atom's field on itself, taking an atom to be all the points that lie nearest to it.", "In its projected form, r²SCAN sees the spin density only along the direction that is being tested, so a tilt of the spins away from that direction has no exchange field.", "By the DFT code's own check, the state without spin–orbit coupling may be unstable. No lower one was sought, and it could have another anisotropy.", "The finest k-mesh has 1,000 points. The directions' energies are summed on it by tetrahedra, which have no smearing but converge more slowly with the k-mesh. The density, the spin and orbital moments and the elements' shares have a Gaussian smearing of 0.1 eV. The PAW data and the cutoff, of 561 eV, are the defaults of the DFT code."]}, "run_times": {"this_property": ["r²SCAN single point (18 atoms, 5×5×5 k-mesh, spin-polarised): 73 s on 8 vCPUs (Intel Xeon).", "NumPy and SciPy, dipolar sum over the spin density: 25 s on 8 vCPUs (Intel Xeon).", "r²SCAN single point with force-theorem magnetic anisotropy, continued from the converged state (18 atoms, 5×5×5 k-mesh, 10×10×10 k-mesh for the non-self-consistent bands, spin-polarised): 9.3 min on 8 vCPUs (Intel Xeon).", "Together these used 87 vCPU-minutes."]}}